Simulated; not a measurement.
{"formula": "CuNiF4", "space_group": "P2_1/c", "property": "dielectric response", "method": {"name": "r²SCAN+U (U = 2.4 eV on Ni) finite displacements for the vibrations and the Born charges, by forces and Berry phases, and HSE06 perturbation theory for the electronic permittivity, at 0 K, in its magnetic order", "program": "dft", "known_error": "In our tests of this method on magnetic insulators in which HSE06 gave a value, most of them with a U, the electronic permittivity was typically 5% from the measured one (12 crystals, whose mean errors reached 10%), and the static one typically 7% (15, many measured at room temperature, whose mean errors reached 21%)."}, "notes": ["Perturbation theory here doesn't take r²SCAN with spin, so the electronic permittivity is HSE06's, on the same structure.", "The indices and the reflectance, at normal incidence, hold well below the gap and above the vibrations, and the polarisability is by Clausius and Mossotti's relation. A single permittivity is a mean over directions, and the single index and the reflectance follow from the mean electronic permittivity. The principal indices are listed lowest first, and the birefringence is their spread.", "Tensors have x along a and y in the plane of a and b, and a Born tensor is that of the atom at its site's listed position, with a row for each direction of the field. An element's sites are numbered in the structure's order.", "The listed frequencies are harmonic, at Γ and transverse, with each degenerate set given once. Stability away from Γ wasn't calculated.", "The remaining notes are on the crystal's structure and ground state.", "r²SCAN+U can choose the wrong magnetic order, or give one to a crystal that really has none."], "caution": "Some of these results are doubtful; see the notes after them.", "structure": {"cell": {"a": 5.467, "b": 4.605, "c": 5.699, "beta": 110.53}, "sites": [["Cu", "2a", 0, 0, 0], ["Ni", "2d", 0.5, 0, 0.5], ["F", "4e", 0.1611, 0.2068, 0.3795], ["F", "4e", 0.3448, 0.696, 0.6621]], "relaxed_in": "r²SCAN+U (U = 2.4 eV on Ni)", "starting_structure": "a guess, made by putting other elements into another crystal's structure, and relaxing or resizing it with learned potentials"}, "values": {"static_permittivity": 5.37, "electronic_permittivity": 2.5, "ionic_permittivity": 2.87, "refractive_index": 1.58, "principal_refractive_indices": [1.561, 1.579, 1.604], "birefringence": 0.043, "reflectance_below_the_gap": 0.051, "electronic_polarisability_Å3_per_formula_unit": 5.35, "static_permittivity_tensor": [[5.11, 0, -0.25], [0, 5.42, 0], [-0.25, 0, 5.59]], "electronic_permittivity_tensor": [[2.56, 0, 0.04], [0, 2.49, 0], [0.04, 0, 2.45]], "born_charges_e": [{"site": "Cu", "mean": 2.15, "tensor": [[2.25, 0.22, 0.04], [0.21, 2.2, -0.17], [0.06, -0.2, 2.0]]}, {"site": "Ni", "mean": 2.19, "tensor": [[2.23, 0.13, 0.09], [0.06, 2.13, -0.19], [0, -0.03, 2.19]]}, {"site": "F1", "mean": -1.08, "tensor": [[-1.15, 0.53, 0.04], [0.52, -1.14, -0.21], [0.03, -0.24, -0.95]]}, {"site": "F2", "mean": -1.09, "tensor": [[-1.09, -0.37, -0.1], [-0.38, -1.03, 0.25], [-0.06, 0.25, -1.15]]}], "infrared_active_frequencies_cm-1": [108, 115, 155, 163, 174, 189, 208, 223, 226, 246, 258, 285, 295, 351, 372, 378, 385, 425, 426, 540, 542], "permittivity_that_each_adds": [0.04, 0.06, 0.07, 0.0, 0.0, 0.37, 0.23, 0.18, 0.18, 0.0, 0.17, 0.02, 0.13, 0.08, 0.47, 0.03, 0.0, 0.31, 0.28, 0.12, 0.12], "other_optical_frequencies_cm-1": [65, 153, 178, 203, 234, 256, 323, 327, 375, 415, 497, 547], "highest_polar_longitudinal_frequency_cm-1": 607}, "ground_state": {"method": "r²SCAN+U", "program": "dft", "energy_above_hull_meV_per_atom": 6, "magnetic_order": "antiferromagnetic"}, "notes_on_the_results": {"notes": ["Of the 2.87 that the ions add to the mean permittivity, 0.47 comes from the vibration at 372 cm⁻¹ (kinetic energy 71% F and 25% Ni), 0.37 from that at 189 cm⁻¹ (74% F and 23% Cu) and 0.31 from that at 425 cm⁻¹ (84% F and 11% Ni). The polar vibrations' mean frequency, weighted by what each adds and taken over inverse squares, is 255 cm⁻¹. That leaves out those under 115 cm⁻¹, which together add only 0.04.", "The lowest optical vibration's kinetic energy is 100% F, and the highest one's 100% F.", "Where the gap without exact exchange is narrow or closed, as it is here, HSE06's electronic permittivity can be far off.", "The structure's symmetry forbids piezoelectricity.", "For comparison, the crystal was relaxed again and calculated wholly in PBEsol, with a U of 7 eV on Cu and 6.2 eV on Ni. Its volume there is 0.4% larger. Its gap on the k-mesh is then 3.06 eV. That gives a mean electronic permittivity of 2.79 and a static one of 5.89, with the lowest vibration at 64 cm⁻¹. That relaxation, and any run in PBEsol with phonons or Berry phases, count in this record's times, but not in its values.", "The remaining notes are on the crystal's structure and ground state.", "The crystal has moments on Cu, which has no U, and in our tests on such compounds the gap in r²SCAN+U was typically a third of HSE06's."]}, "run_times": {"this_property": ["r²SCAN+U finite-difference Γ-point phonons with their ground state (12 atoms, 180 k-points, spin-polarised): 11 min on 16 vCPUs (Intel Xeon).", "r²SCAN+U single point with Berry-phase polarisation, 19 runs (12 atoms, 392 k-points, spin-polarised): 41 to 95 s each on 16 vCPUs (Intel Xeon), summing to 19 min.", "HSE06 single point (12 atoms, 60 k-points, spin-polarised): 72 s on 16 vCPUs (Intel Xeon).", "HSE06 DFPT permittivity and Born charges with their ground state (12 atoms, 60 k-points, further k-points of its own for the field's response, spin-polarised): 3.9 min on 32 vCPUs (AMD EPYC).", "PBEsol+U single point, 4 runs (12 atoms, spin-polarised): from 9 s (36 k-points, light settings) to 18 s (72 k-points) on 4 vCPUs (AMD EPYC), summing to 51 s.", "PBEsol+U single point (12 atoms, 294 k-points, spin-polarised): 18 s on 16 vCPUs (AMD EPYC).", "PBEsol+U search for the lowest filling of the orbitals, 2 runs (12 atoms, 24 k-points, spin-polarised, light settings): 11 s each on 4 vCPUs (AMD EPYC).", "PBEsol+U relaxation (12 atoms, 72 k-points, spin-polarised, 5 steps): 11 s on 16 vCPUs (AMD EPYC).", "PBEsol+U single point with band energies, 2 runs (12 atoms, 294 k-points, spin-polarised): 16 s (bands at 82 k-points) and 26 s (bands at 236 k-points) on 16 vCPUs (AMD EPYC).", "PBEsol+U DFPT Γ-point phonons, permittivity and Born charges with their ground state (12 atoms, 72 k-points, further k-points of its own for the field's response, spin-polarised): 2.6 min on 16 vCPUs (Intel Xeon).", "Together these used 12 vCPU-hours."]}}